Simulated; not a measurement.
{"formula": "Li5ReO6", "space_group": "C2/m", "property": "lattice thermal conductivity", "of": {"temperature_K": 600}, "method": {"name": "the phonons' Boltzmann equation with three-phonon, four-phonon and isotope scattering, and wave-like tunnelling between branches, on forces from r²SCAN", "program": "The DFT code, phono3py 4.13 and FourPhonon 1.3, with our own scripts for the force constants", "known_error": "In our tests near 300 K, some in PBEsol, crystals that were too anharmonic for this method or had imaginary modes came out at 0.3 to 4 times the measured value."}, "notes": ["An element's sites are numbered in the order in which the structure lists them.", "Wavevectors q are in the reciprocal axes of the conventional cell.", "The values leave out spin–orbit coupling.", "The remaining notes are on the crystal's structure and ground state.", "The gap in r²SCAN is typically 20 to 30% too narrow, by our tests."], "caution": "Some of these results are doubtful; see the notes after them.", "values": {"conductivity_W_per_m_K": null}, "structure": {"cell": {"a": 5.029, "b": 8.676, "c": 4.997, "beta": 110.03}, "sites": [["Li", "2a", 0, 0, 0], ["Li", "4g", 0, 0.3233, 0], ["Li", "4h", 0, 0.1663, 0.5], ["Re", "2d", 0, 0.5, 0.5], ["O", "4i", 0.2717, 0, 0.7266], ["O", "8j", 0.2304, 0.3468, 0.734]], "relaxed_in": "r²SCAN", "starting_structure": "a measured one from the Crystallography Open Database"}, "ground_state": {"method": "r²SCAN", "program": "dft", "energy_above_hull_meV_per_atom": 0, "magnetic_order": "none"}, "notes_on_the_results": {"notes": ["The conductivity isn't settled, since at 600 K the calculated widths of its phonons are on average 13.5% of their frequencies, and we trust this perturbation theory only up to 8%. Without four-phonon scattering, whose calculated rates are unsure once they are so high, the mean width would be 5.0%. The fitted force constants give no imaginary phonon.", "The solution itself came to 2.08 W/(m K), as a mean over directions. That and the figures below may be far off, and count as no values. In our tests, crystals that were too anharmonic mostly came out at 0.4 to 0.9 times their measured conductivities, but CuI at 4 times. The force constants were fitted to the forces in 118 randomly displaced supercells, with Born charges found by perturbation theory with r²SCAN.", "By direction, the solution came to 2.17 W/(m K) along a, 2.09 along b and 1.89 along c, and its principal values are 1.89, 2.09 and 2.25. The lowest lies 7° from c.", "The heat capacity is 4.45 MJ/(m³ K). In displacements as large as classical thermal motion's, the cubic forces are 28% of the harmonic ones. The strongest bonds set that figure, which says little of a loosely held atom. Over all the modes, most of which carry little heat, the phonons' widths are on average 13.5% of their frequencies, and would be 5.0% without four-phonon scattering. Four-phonon collisions make 19% of the scattering of those that carry the heat.", "Half of the heat is carried by phonons below 77 cm⁻¹, and nine tenths below 456, in a spectrum that reaches 821. Half is carried by free paths of over 6.5 nm, in modes that hold 0.60% of the heat capacity. Half is carried by phonons that are faster than 3.4 km/s, and half by those that live longer than 1.9 ps. These medians follow whichever modes still carry the heat, so more scattering can raise them.", "By frequency, in steps of 100 cm⁻¹ from zero, the shares of the heat are 67, 12, 5, 4, 3, 1 and 4%, with 3% above 700. By branch, counted from the lowest at each wavevector, the first 6 carry 14, 42, 23, 0, 1 and 1%, and the other 30 together 18%.", "These are the 8 modes with the largest shares of the heat on this mesh of 810 wavevectors, each with its number of equivalent wavevectors, its frequency, speed and lifetime, and their joint share: branch 2 at q = (0, 1/5, 0), ×2, 30 cm⁻¹, 3.8 km/s, 19 ps, 4.1%; branch 2 at q = (0, 1/5, 1/9), ×4, 45 cm⁻¹, 4.0 km/s, 10 ps, 3.9%; branch 2 at q = (1/9, 1/5, 0), ×4, 43 cm⁻¹, 3.9 km/s, 9.5 ps, 3.4%; branch 2 at q = (1/9, 0, −1/9), ×2, 37 cm⁻¹, 4.0 km/s, 10 ps, 2.4%; branch 3 at q = (1/9, 0, 0), ×2, 50 cm⁻¹, 6.1 km/s, 4.7 ps, 2.4%; branch 3 at q = (0, 1/5, 0), ×2, 48 cm⁻¹, 6.0 km/s, 4.7 ps, 2.4%; branch 3 at q = (0, 0, 1/9), ×2, 50 cm⁻¹, 6.1 km/s, 4.6 ps, 2.4%; branch 1 at q = (1/9, 0, −1/9), ×2, 35 cm⁻¹, 3.8 km/s, 8.1 ps, 1.6%. The modes nearest Γ also stand for the longer waves that the mesh misses, so their shares, and those of the lowest frequencies, depend on the mesh. The four-phonon rates are sampled at random, so the lifetime and share of a mode that is scattered mostly that way can be far off.", "It would be 22% higher without four-phonon scattering, the same with one isotope of each element, and the same by relaxation times. Tunnelling between modes gives 38% of it, or 0.80 W/(m K), which is left out of the shares of the heat above. Our own correction for the longest sound waves, which phono3py's mesh samples poorly, gives 9% of the conductivity. In grains of 100 nm, whose walls scatter every phonon, it is 1.92 W/(m K), or 92% as much. That includes 0.80 W/(m K) of tunnelling, which was calculated again with the walls' scattering added to the modes' widths. Of the heat in those grains, tunnelling aside, half is carried below 84 cm⁻¹ and nine tenths below 489, and the lowest three branches carry 77%. With tunnelling, the conductivity within such a grain is 2.03 W/(m K) along a, 1.90 along b and 1.76 along c. Tunnelling isn't calculated again for the mean values without four-phonon scattering and with one isotope of each element, but is held at 0.80 W/(m K).", "By the fitted force constants, the lowest optical mode at Γ is 152 cm⁻¹, with 91% of its kinetic energy on Li (78% on Li1); and the lowest mode of the waves that double the cell, at q = (0, 0, 1/2), is 81 cm⁻¹, moving the atoms mostly along b, with 71% of its kinetic energy on Re and 23% on O (15% on O2). A mode can be low because its atoms are heavy, so these shares needn't show which atom is held most loosely.", "At 600 K its phonons are strongly damped. Heat then also shifts their frequencies, which is left out, and can change the value by a third or more.", "A separate calculation of its harmonic spectrum, by frozen waves, found no imaginary mode at its own wavevectors."]}, "run_times": {"this_property": ["Drawing of randomly displaced supercells: 2 s on 4 vCPUs (AMD EPYC).", "r²SCAN single point, 34 runs (60 atoms): from 5 s (9 k-points) to 9 s (12 k-points) on 16 vCPUs (AMD EPYC), summing to 4.2 min.", "r²SCAN single point, 88 runs: from 7 s (36 atoms, 9 k-points) to 24 s (48 atoms, 12 k-points) on 4 vCPUs, summing to 21 min.", "r²SCAN DFPT permittivity and Born charges with their ground state (12 atoms, 135 k-points, further k-points of its own for the field's response): 10 s on 16 vCPUs (AMD EPYC).", "phono3py and FourPhonon, phonon Boltzmann transport with three-phonon scattering and randomly sampled four-phonon processes, after a fit of force constants to given forces (12 atoms, 810 three-phonon q-points): 7.9 min on 16 vCPUs (AMD EPYC).", "Together these used 4.7 vCPU-hours."]}}